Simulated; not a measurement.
{"formula": "Mg2TaVO6", "space_group": "R3", "property": "orbital make-up of the electronic states", "method": {"name": "r²SCAN+U (U = 1 eV on V), with Löwdin's projections of the states", "program": "our DFT code", "known_error": "In our tests on eleven compounds of Cr to Ni, VASP's U, which acts on other orbitals than our DFT code's, gave the d states 1 to 9 points more of the valence edge, in one made the lowest empty state another band's, and moved the d states' centre up by up to 0.4 eV and the anion's p down by up to 0.6 in the five where those were compared, while another choice of orbitals often changes a share by 10 to 60% of itself."}, "notes": ["Our DFT code projects the states on free atoms' orbitals, made orthogonal by Löwdin's method, and our own script averages over energy, so counts and shares are approximate.", "A shell's centre is the mean energy of the middle 80% of its filled states, over all its element's atoms, and its marks are the means around their 10% and 90% points. Its count includes its share of the bonds, so a formally empty shell has one too.", "What a shell has below the lowest energy that is counted, as in the 2s bands of N, O and F, is left out, so its count can be short.", "Energies are from the valence-band top, and states are counted down to −12 eV. A shell may have gaps between its marks, so its centre is a mean and needn't be a level. Weight in a distant band can pull a mark far out, and the centre too.", "The U lowers the filled states of the shell that it acts on and raises the empty ones, so these figures depend on its size.", "The shares of the highest filled and the lowest empty state are means over any states that are degenerate with them. Those within 0.3 eV can differ, since a flatter band nearby can outweigh that state.", "The rest of the states lies in shells that aren't named, such as most elements' outer s, or in no orbital, as between the atoms. Most metals' empty p shells aren't projected on, so their neighbours' counts and shares take in part of that weight.", "These states are calculated without spin–orbit coupling, which would split Ta 5d.", "The remaining notes are on the crystal's structure and ground state.", "In our tests on oxides, the gap in r²SCAN with a U missed measured ones by 0.5 eV on average, and was about as often too wide as too narrow.", "r²SCAN+U can choose the wrong magnetic order, or give one to a crystal that really has none."], "caution": "The crystal's structure or ground state is in some doubt; see the notes after the results.", "structure": {"cell": {"a": 5.14, "c": 13.871}, "sites": [["Mg", "3a", 0, 0, 0], ["Mg", "3a", 0, 0, 0.4962], ["Ta", "3a", 0, 0, 0.207], ["V", "3a", 0, 0, 0.7078], ["O", "9b", 0.0398, 0.3482, 0.2744], ["O", "9b", 0.0426, 0.6855, 0.776]], "relaxed_in": "r²SCAN+U (U = 1 eV on V)", "starting_structure": "a calculated one from the Alexandria database"}, "values": {"filled_shells": {"Ta 5d": {"electrons_per_atom": 2.3, "centre_eV": -5.66, "lower_mark_eV": -6.7, "upper_mark_eV": -3.6}, "V 3d": {"electrons_per_atom": 3.1, "centre_eV": -2.25, "lower_mark_eV": -5.9, "upper_mark_eV": -0.1}, "O 2p": {"electrons_per_atom": 5.1, "centre_eV": -4.1, "lower_mark_eV": -6.3, "upper_mark_eV": -2.5}}, "shares_within_0.3_eV_of_the_valence_band_top_percent": {"V 3d": 74, "O 2p": 22, "Ta 5d": 2, "the rest": 2}, "shares_within_0.3_eV_of_the_conduction_band_bottom_percent": {"V 3d": 81, "O 2p": 11, "Ta 5d": 7, "the rest": 2}, "shares_of_the_highest_filled_state_percent": {"V 3d": 72, "O 2p": 25, "Ta 5d": 1, "the rest": 2}, "shares_of_the_lowest_empty_state_percent": {"V 3d": 81, "O 2p": 9, "Ta 5d": 8, "the rest": 2}}, "ground_state": {"method": "r²SCAN+U", "program": "our DFT code", "energy_above_hull_meV_per_atom": 32, "magnetic_order": "antiferromagnetic"}, "notes_on_the_results": {"notes": ["The remaining notes are on the crystal's structure and ground state.", "The electrons with a U may settle in several states, and this is the lowest that a search found in this cell."]}, "run_times": {"this_property": ["Our DFT code, r²SCAN+U single point with density of states (20 atoms, 108 k-points, 1,092-point k-mesh for the density of states, spin-polarised): 5.1 min on 16 vCPUs (AMD EPYC)."]}}